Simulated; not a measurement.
{"material": "amorphous Sb₁₄Se₆₄Te₁₃S₉", "nominal_atomic_percent": {"S": 9.0, "Sb": 14.0, "Se": 64.0, "Te": 13.0}, "how_its_cells_were_made": "A learned potential (a NEP) cooled 6 melts of about 100 atoms (starting temperature 1200 K) at 0.7 K/ps, under 0.3 GPa, and another, PET-MAD, annealed them. VASP, in r²SCAN+rVV10 without spin, then relaxed each glass's atoms and volume at 0 K. The melts were cooled under a load, which was chosen to bring six trial glasses near their measured densities. So fast a quench leaves more disorder than a real glass has, and the composition may really crystallise or unmix.", "cell": "Number 6 of 6. One cell's values scatter about the glass's.", "atoms_in_the_cell": {"S": 9, "Sb": 14, "Se": 64, "Te": 13}, "structure": {"method": "A learned potential's quench, last relaxed in r²SCAN+rVV10 by our DFT code.", "cubic_cell_side_angstrom": 14.563, "positions_angstrom": {"S": [[3.98, 3.22, 3.94], [1.77, 1.33, 11.65], [13.83, 6.73, 1.98], [12.59, 2.0, 12.85], [1.79, 5.01, 11.95], [5.27, 7.56, 2.89], [8.94, 6.35, 4.43], [0.68, 4.52, 10.34], [0.91, 7.38, 5.45]], "Sb": [[10.59, 1.55, 11.5], [0.26, 12.02, 9.74], [5.56, 8.96, 0.8], [8.44, 12.13, 1.01], [6.85, 1.21, 11.95], [13.72, 14.34, 12.76], [7.37, 4.67, 4.23], [3.36, 2.1, 13.33], [0.27, 4.58, 1.21], [4.27, 3.79, 1.58], [7.56, 0.42, 4.09], [13.07, 5.81, 4.14], [2.64, 5.19, 4.78], [3.16, 14.0, 10.71]], "Se": [[4.65, 6.22, 6.55], [11.23, 5.1, 7.27], [2.01, 9.57, 8.71], [9.27, 13.19, 3.3], [0.52, 14.49, 5.44], [7.07, 12.14, 9.52], [5.2, 7.82, 9.91], [10.78, 8.84, 5.82], [13.53, 9.58, 11.32], [9.49, 1.81, 8.04], [8.32, 7.82, 13.41], [1.8, 12.13, 11.9], [6.73, 1.48, 1.86], [11.61, 12.91, 13.7], [1.91, 12.71, 2.56], [2.49, 11.78, 0.43], [13.25, 0.05, 2.17], [6.22, 5.74, 2.0], [1.72, 13.84, 8.55], [5.54, 13.37, 4.43], [0.17, 3.78, 3.81], [9.09, 3.81, 7.01], [4.31, 4.0, 9.93], [13.43, 7.94, 8.12], [5.46, 2.58, 6.8], [2.0, 7.31, 11.82], [6.14, 11.23, 1.9], [13.94, 1.47, 6.88], [12.09, 9.26, 9.45], [6.28, 3.85, 13.15], [10.97, 4.66, 2.92], [4.51, 0.54, 7.43], [12.46, 3.81, 8.7], [6.66, 8.99, 6.7], [8.34, 7.42, 7.22], [2.82, 11.75, 5.83], [11.8, 3.3, 1.16], [2.63, 5.74, 1.17], [7.09, 6.48, 10.48], [1.64, 4.13, 6.94], [12.94, 13.87, 10.37], [6.26, 3.69, 8.73], [5.83, 11.15, 12.87], [13.91, 6.23, 13.29], [8.44, 3.11, 2.29], [4.19, 7.94, 12.05], [13.0, 11.73, 7.29], [12.6, 9.38, 4.47], [5.01, 0.07, 13.48], [1.94, 1.62, 0.96], [9.65, 4.04, 11.33], [8.72, 7.85, 9.55], [6.01, 13.39, 6.8], [11.15, 1.17, 2.02], [8.6, 7.99, 1.24], [3.72, 10.88, 7.85], [5.09, 11.38, 10.59], [10.52, 0.43, 6.34], [8.96, 0.92, 13.47], [2.91, 9.5, 0.64], [8.13, 13.36, 11.21], [9.82, 10.88, 6.57], [12.11, 1.9, 5.5], [7.81, 10.67, 5.42]], "Te": [[3.02, 5.79, 8.37], [12.95, 5.49, 10.87], [1.57, 8.59, 3.42], [8.26, 10.33, 12.64], [3.78, 9.79, 4.5], [10.22, 9.94, 1.65], [14.48, 9.66, 6.4], [8.66, 4.35, 13.66], [11.41, 6.85, 13.42], [13.23, 12.88, 4.96], [3.33, 0.21, 2.75], [12.77, 12.24, 1.28], [11.86, 9.63, 13.32]]}}, "density": {"method": "The volume that VASP's r²SCAN+rVV10 gave after the learned potential's quench.", "known_error": "It was about 4% under the measured density in 32 chalcogenide glasses and films.", "g_per_cm3": 4.68}, "thermal_conductivity": {"method": "Calculated by the harmonic theory of Allen and Feldman, in r²SCAN+rVV10 without spin, by our plane-wave PAW DFT code. That relaxed the cell's atoms again at its volume, to 0.003 eV/Å, and found its force constants by perturbation theory, at 300 eV and Γ. They were interpolated to 4×4×4 wavevectors. The long-ranged forces of the Born charges are left out in this cell, where the filled and empty levels at that k-point, which may be a defect's, lie within 0.5 eV, and the levels there are smeared by 0.05 eV. A mode's diffusivity sums its couplings to the others by the heat flux, and we gave that sum's delta function a Gaussian's standard deviation of 0.33 meV, which is four spacings of the lower half of the modes. The modes have Bose–Einstein statistics, and the structure is frozen at every temperature. Anharmonicity, the long free paths of sound waves, any electrons' heat and a film's interfaces are left out.", "known_error": "It usually reads low, and it failed its check on changes. For about 35 chalcogenide glasses and films at room temperature, it gave a median of about 0.75 of the measured value, and 0.6 to 1.15 for eight in ten. Most bulk selenides read about 0.7, as did Ge₂Sb₂Te₅, the best-measured film, while one laboratory's films and two Te-rich glasses mostly read high. It followed the changes among bulk Ge–Ga–Se glasses, but among like tellurides it did worse than assuming none. Other temperatures are unchecked, and many such glasses soften or crystallise below 600 K.", "at_300_k_w_per_m_k": 0.136, "along_x_y_and_z_at_300_k_w_per_m_k": [0.144, 0.136, 0.127], "by_temperature_w_per_m_k": {"100 K": 0.127, "150 K": 0.132, "200 K": 0.134, "250 K": 0.135, "300 K": 0.136, "400 K": 0.136, "500 K": 0.137, "600 K": 0.137}}, "run_times": ["r²SCAN+rVV10 relaxation, perturbation theory and Allen–Feldman sums in our DFT code (100 atoms): 918 s on 16 vCPUs (AMD EPYC)."]}